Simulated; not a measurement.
{"formula": "Y2Sc4Al3N3", "space_group": "C2/c", "property": "orbital make-up of the electronic states", "method": {"name": "r²SCAN, with Löwdin's projections of the states", "program": "our DFT code", "known_error": "In our tests on 61 crystals, our DFT code and VASP agreed within 0.05 eV on a centre and 1 point on a share nine times in ten, but another choice of orbitals often changes a share by 10 to 60% of itself, and typically moves a centre by 0.1 eV, or by 0.3 for an early metal's d and 0.7 for a metal's p."}, "notes": ["Our DFT code projects the states on free atoms' orbitals, made orthogonal by Löwdin's method, and our own script averages over energy, so counts and shares are approximate.", "A shell's centre is the mean energy of the middle 80% of its filled states, over all its element's atoms, and its marks are the means around their 10% and 90% points. Its count includes its share of the bonds, so a formally empty shell has one too.", "What a shell has below the lowest energy that is counted, as in the 2s bands of N, O and F, is left out, so its count can be short.", "Energies are from the Fermi level, and states are counted down to −12 eV. A shell may have gaps between its marks, so its centre is a mean and needn't be a level. Weight in a distant band can pull a mark far out, and the centre too.", "Densities of states are of both spins, and are converged to about 5%, except beside narrow peaks and in dips. Those at the Fermi level are averaged over about 0.1 eV, so beside a steep edge they take in its tail.", "The rest of the states lies in shells that aren't named, such as most elements' outer s, or in no orbital, as between the atoms. Most metals' empty p shells aren't projected on, so their neighbours' counts and shares take in part of that weight.", "The d shells of Y and Sc are wide enough to take in part of the neighbours' states, so their weight in the filled states and at the Fermi level can be too high."], "values": {"filled_shells": {"Y 4d": {"electrons_per_atom": 1.8, "centre_eV": -2.34, "lower_mark_eV": -5.0, "upper_mark_eV": -0.3}, "Sc 3d": {"electrons_per_atom": 1.6, "centre_eV": -2.48, "lower_mark_eV": -4.7, "upper_mark_eV": -0.3}, "Al 3p": {"electrons_per_atom": 2.5, "centre_eV": -2.31, "lower_mark_eV": -5.8, "upper_mark_eV": -0.6}, "N 2p": {"electrons_per_atom": 4.2, "centre_eV": -3.89, "lower_mark_eV": -4.8, "upper_mark_eV": -3.1}}, "states_at_the_fermi_level_per_eV_per_atom": 0.21, "mean_states_per_eV_per_atom_in_ranges_from_the_fermi_level": {"−1.5 to 0 eV": 0.44, "−0.3 to 0 eV": 0.32, "0 to 0.3 eV": 0.28, "0 to 1.5 eV": 0.43}, "shares_at_the_fermi_level_percent": {"Sc 3d": 52, "Y 4d": 28, "Al 3p": 12, "N 2p": 2, "the rest": 7}, "states_at_the_fermi_level_per_eV_per_atom_of_its_element": {"Y 4d": 0.34, "Sc 3d": 0.32, "Al 3p": 0.1, "N 2p": 0.013}}, "structure": {"cell": {"a": 9.82, "b": 5.671, "c": 14.864, "beta": 102.97}, "sites": [["Y", "8f", 0.0446, 0.0831, 0.8874], ["Sc", "8f", 0.109, 0.4097, 0.0785], ["Sc", "8f", 0.2271, 0.4188, 0.4215], ["Al", "4e", 0, 0.4308, 0.25], ["Al", "8f", 0.2424, 0.1576, 0.2501], ["N", "4c", 0.25, 0.25, 0], ["N", "8f", 0.0847, 0.2539, 0.5001]], "relaxed_in": "r²SCAN", "starting_structure": "a calculated one from the Open Quantum Materials Database"}, "ground_state": {"method": "r²SCAN", "program": "our DFT code", "energy_above_hull_meV_per_atom": 68, "magnetic_order": "none"}, "notes_on_the_results": {"notes": ["Within 1.5 eV of the Fermi level the density of states, per eV and atom and averaged over about 0.1 eV, is highest (0.84) at −0.60 eV. It stays above half of that from −0.83 to −0.38 eV. Within 1.5 eV of the Fermi level it is lowest (0.19) at +0.05 eV."]}, "run_times": {"this_property": ["Our DFT code, r²SCAN single point with density of states (24 atoms, 8×8×8 k-mesh, 14×14×14 k-mesh for the density of states): 4.2 min on 16 vCPUs (AMD EPYC)."]}}